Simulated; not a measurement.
{"formula": "Ca5Mg2Ga2", "space_group": "Cmce", "property": "electric field gradients and quadrupole couplings", "method": {"name": "r²SCAN", "program": "dft", "known_error": "In our tests on 74 crystals, 83 quadrupole couplings of various elements lay typically 10% from the measured ones, and within 25% four times in five, though small ones can be far off."}, "notes": ["The gradients are for atoms at rest. Vzz is the tensor's principal value of largest size. A coupling is the size of eQVzz/h, for the isotope's tabulated quadrupole moment Q (Stone, IAEA, INDC(NDS)-0833, 2021). A site's number counts its element's sites in the structure's order."], "caution": "Some of these results are doubtful; see the notes after them.", "structure": {"cell": {"a": 17.433, "b": 7.971, "c": 8.048}, "sites": [["Ca", "4a", 0, 0, 0], ["Ca", "16g", 0.1216, 0.1854, 0.315], ["Mg", "8d", 0.2241, 0, 0], ["Ga", "8f", 0, 0.108, 0.6102]], "relaxed_in": "r²SCAN", "starting_structure": "a calculated one from the Alexandria database"}, "values": {"sites": {"Ca1": {"Vzz_1e21_V_per_m2": 0.78, "asymmetry": 0.56, "isotope": "43Ca", "quadrupole_coupling_size_MHz": 0.771, "highest_NQR_line_MHz": 0.16}, "Ca2": {"Vzz_1e21_V_per_m2": -0.77, "asymmetry": 0.85, "isotope": "43Ca", "quadrupole_coupling_size_MHz": 0.764, "highest_NQR_line_MHz": 0.151}, "Mg": {"Vzz_1e21_V_per_m2": -0.51, "asymmetry": 0.44, "isotope": "25Mg", "quadrupole_coupling_size_MHz": 2.46, "highest_NQR_line_MHz": 0.713}, "Ga": {"Vzz_1e21_V_per_m2": -7.71, "asymmetry": 0.21, "Vzz_axis": "towards a neighbouring Ga", "isotope": "69Ga", "quadrupole_coupling_size_MHz": 31.9, "highest_NQR_line_MHz": 16.1}}}, "ground_state": {"method": "r²SCAN", "program": "dft", "energy_above_hull_meV_per_atom": 111, "magnetic_order": "none"}, "notes_on_the_results": {"notes": ["By Löwdin's projections, Ga's p orbital along the axis of Vzz holds 0.94 electrons, and the two across it 0.95 each on average. These counts move charge from anions to cations, so they compare only between sites with like neighbours, and to about 0.03 electron. In our tests an imbalance of under 0.2 electron followed the gradient poorly.", "At Ca1, Ca2 and Mg, a coarser mesh of k-points may change the gradient by up to a quarter, or by 0.04 × 10²¹ V/m² where it is small.", "Where the asymmetry is near 1, Vzz's sign and axis say little."]}, "run_times": {"this_property": ["r²SCAN single point with electric field gradients, 2 runs (18 atoms): 13 s (162 k-points) and 43 s (360 k-points) on 16 vCPUs (Intel Xeon).", "r²SCAN single point (18 atoms, 162 k-points): 34 s on 16 vCPUs (Intel Xeon).", "Together these used 24 vCPU-minutes."]}}